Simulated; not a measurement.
{"formula": "CuGeO3", "space_group": "Pmma", "property": "core-level shift in X-ray photoemission", "of": {"line": "O 1s", "reference": "IrO₂, in space group 136"}, "method": {"name": "r²SCAN without spin–orbit coupling, with a core electron taken out of one atom in a supercell of 80 atoms, and the valence electrons relaxed (ΔSCF). Our own script subtracts the reference crystal's result", "program": "VASP 6.6.1, with our DFT code and pydefect 0.10.1 for a charged supercell's images", "known_error": "Our only tests on magnets were ten lines of Fe, Co, Ni, NiO, Co₃Sn₂S₂, CuBi₂O₄ and VN (to which r²SCAN gives moments), of which divalent Cu's lay 1.5 eV below the measured one, and the others from 0.7 below to 0.4 above, while in ionic oxides without moments most lines were about 1 eV too high."}, "notes": ["The spins were started in the crystal's antiferromagnetic order. The reference, IrO₂, is calculated with no moments allowed, so any shift includes what the moments themselves do.", "The hole leaves the supercell charged. The screening part includes a correction of +0.51 eV for its periodic images, with the electrons' permittivity of 3.8 to 4.8 that our DFT code gives in PBEsol+U.", "Counted from the valence band's top, as the known error's measurements of such crystals are too, a shift tells as much of that top as of the atom's charge. Counted from the Fermi level, as most spectra are, the line would lie higher by up to that top's real distance from the conduction band. The top is r²SCAN's, whose error differs between kinds of state, so a small shift between two crystals with unlike tops may be the functional's.", "The sites of O are numbered as the structure lists them, and a value without a site is the mean over its atoms.", "A positive shift is a higher binding energy than the reference's. The initial-state part is from the level's depth in the ground state, and the screening part is positive where the hole is screened less well than in the reference. Satellites, vibrations and surfaces are left out.", "The level's depth is from the crystal's own cell, and the screening part from two runs of the supercell with the same settings, with the hole and without. There the hole's atom is a species of its own, and the others may have softer PAW files.", "The reference was calculated at its measured structure.", "The remaining notes are on the crystal's structure and ground state.", "Without a U, the gap in r²SCAN+rVV10 of a compound with moments on an open d shell can be several times too narrow.", "r²SCAN+rVV10 can choose the wrong magnetic order, or give one to a crystal that really has none."], "values": {"binding_energy_from_the_valence_band_top_eV": 529.84, "binding_energy_shift_eV": -0.16, "initial_state_part_eV": -1.86, "screening_part_eV": 1.7, "binding_energy_from_the_valence_band_top_by_site_eV": {"O1": 530.49, "O2": 529.51}, "binding_energy_shift_by_site_eV": {"O1": 0.49, "O2": -0.49}, "initial_state_part_by_site_eV": {"O1": -1.33, "O2": -2.13}, "screening_part_by_site_eV": {"O1": 1.83, "O2": 1.64}, "counted_from": "the valence band's top", "reference_counted_from": "the Fermi level"}, "structure": {"cell": {"a": 8.23, "b": 2.947, "c": 4.819}, "sites": [["Cu", "2a", 0, 0, 0], ["Ge", "2f", 0.25, 0.5, 0.4337], ["O", "2e", 0.25, 0, 0.6403], ["O", "4j", 0.0776, 0.5, 0.2222]], "relaxed_in": "r²SCAN+rVV10", "starting_structure": "a measured one from the Crystallography Open Database"}, "ground_state": {"method": "r²SCAN+rVV10", "program": "our DFT code", "energy_above_hull_meV_per_atom": 61, "magnetic_order": "antiferromagnetic"}, "notes_on_the_results": {"notes": ["The remaining notes are on the crystal's structure and ground state.", "An estimate puts this formula's other structure higher. It rests on a stored DFT result in VASP's r²SCAN+rVV10, shifted by a fit to the scale of our DFT code's r²SCAN+rVV10. Only the shift depends on a structure that a learned potential relaxed."]}, "run_times": {"this_property": ["Our DFT code, PBEsol+U DFPT permittivity and Born charges with their ground state (20 atoms, 90 k-points, 144-point k-mesh for the field's response in a reduced basis, spin-polarised): 8.0 min on 16 vCPUs (Intel Xeon).", "pydefect, image-charge correction: 2 s on 4 vCPUs (AMD EPYC).", "Its runs, timed or not, include those on its reference."]}}